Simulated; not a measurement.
{"step": "SiBrI2* → SiBrI* + I*", "face": "NbSi₂(10-12)", "about": "Part of a network of reactions for the thermal atomic layer deposition of NbSi2 on itself. The slab was cut from the crystal at rev-vdW-DF2's lattice (a = 4.810, c = 6.607 Å), and is 7.6 Å thick, with its lowest 52% of atoms held and Si outermost. In rev-vdW-DF2 it had the lowest surface energy, by only 1 to 3%, of 24 endings of 6 low-index faces that aren't polar, each in its smallest cell, at chemical potentials midway between those of the film's equilibria with its two neighbouring solids. In rev-vdW-DF2's tests of this slab with Cl, CO and an adatom, a finer k-mesh than the energies' moved an energy of adsorption by up to 0.006 eV (0.5%), a wider cell (where the site was the same) by 0.01 eV (1.0%), and more held layers by 0.03 eV (2.5%), where the percentages are of those energies' mean size.", "method": "Plane-wave PAW DFT in our DFT code. rev-vdW-DF2 made the structures and vibrations, from starts that learned potentials proposed, and r²SCAN+rVV10, optB88-vdW and RPBE are single points on those structures. optB88-vdW is close kin to rev-vdW-DF2, so their agreement shows little, and RPBE has no dispersion, so it binds large fragments too weakly. A star marks what is adsorbed. Each fragment is alone in its cell on a clean face, where a film that grows is crowded and rough. Energies are electronic, with no zero-point energy unless they say so. The slab is Nb27Si60, with its lowest 45 atoms held, in a cell of 1.53 nm² by 25 Å, with a dipole correction. Its k-mesh is 2×2 shifted for structures and 3×3 shifted for energies, which are extrapolated from a Gaussian smearing of 0.2 eV. Each energy had a search for lower electronic states. rev-vdW-DF2's also tested for a magnet, and the other methods have spin only where it found one. Wavenumbers are with the slab held still, so by the reduced mass the stretch of a bond to one of its atoms is too low, by up to about half where that atom is much the lighter. Reactants and products are each at their lowest found, and apart, from runs that aren't among those timed here. Atoms count as bonded within 1.22 times the sum of their covalent radii plus 0.1 Å, and hollows of different stacking aren't told apart.", "search": "The learned potential PET-MAD began 18 scans and 40 guesses with the bonds half made, and refined the lowest, which it also tried at 24 other places. Another learned potential climbed from 32 copies of the lowest tops. DFT tried 4 of the lowest paths, and a lower one may exist. Moves between sites and conformers are taken to be faster than the step. One calculator jumped between all these structures, which is the likely cause of any warning on its trajectory's energy.", "known_errors": ["Against 15 barriers of small molecules on Ru, Rh, Ir and NiAl, derived from measurements (three are those of functionals that match molecular beams, one of them RPBE), the mean absolute error was 0.41 eV (46% of the mean size) in rev-vdW-DF2, 0.50 (55%) in r²SCAN+rVV10, 0.35 (39%) in optB88-vdW and 0.16 (18%) in RPBE. On average rev-vdW-DF2 put the 7 from the gas 0.56 eV (77%) too low, the 5 splittings on the surface 0.29 eV (31%) too low and the 3 recombinations 0.28 eV (22%) too high. In rev-vdW-DF2, 29 differences between them of over 0.2 eV (0.87 on average) were 58% off, and 86% had the right sign. So rev-vdW-DF2 missed our pass mark (0.2 eV and 25%, with differences under 50% off and 85% right in sign). RPBE met it. Trends between faces are barely tested. No measured case had a halogen, a precursor or a large ligand, or was on Mo or a silicide.", "A random 162 steps were searched again on PET-MAD alone, about three times as hard and from another seed. In rev-vdW-DF2 its top was over 0.1 eV lower (about 14% of a typical barrier) in 24, and that much higher in 11. Only 10 of the lower ones were converged saddles that lead to the products, and those were at most 0.5 eV lower.", "As a test of the program alone, VASP made r²SCAN+rVV10 single points on the same structures for 1099 steps of smaller fragments without spin. Its barriers differed from our DFT code's by a mean 0.004 eV (0.6% of their mean size), and by at most 0.03."], "outcome": "The top is a saddle that was converged on DFT's forces, with a negative curvature along its mode. DFT relaxations from its two sides gave the structures before and after it. Those could stop at 0.05 eV/Å, so either may be a shelf and no true minimum.", "top_above_the_reactants_eV": {"rev-vdW-DF2": 0.07, "r²SCAN+rVV10": 0.07, "optB88-vdW": 0.07, "RPBE": 0.09, "range": "0.02 eV, of values near zero (0.00 eV without RPBE)"}, "reaction_energy_eV": {"rev-vdW-DF2": -0.53, "r²SCAN+rVV10": -0.65, "optB88-vdW": -0.45, "RPBE": -0.47, "range": "0.20 eV, 38% of their mean size (0.20 eV without RPBE)", "signs": "agree"}, "rates": {"about": "By transition-state theory, at kT/h over the highest in free energy of the top and the two sides, with no tunnelling, diffusion or count of equivalent paths. Where two fragments meet, a constant is per site, and is to be multiplied by both coverages. The adsorbate's atoms vibrate harmonically on a rigid slab, with imaginary modes and those under 50 cm⁻¹ raised to that, which understates the entropy of what is loosely bound.", "°C": [200, 300, 400], "forward": {"rev-vdW-DF2_zero_point_change_to_the_top_eV": -0.01, "rev-vdW-DF2_prefactor_over_the_top_at_300_°C_per_s": "2.8e+12", "log10_rate_constant_per_s": {"rev-vdW-DF2": [11.7, 11.8, 11.9], "r²SCAN+rVV10": [11.8, 11.9, 12.0], "optB88-vdW": [11.7, 11.9, 12.0], "RPBE": [11.5, 11.7, 11.8], "range": [0.3, 0.2, 0.2], "range_without_RPBE": [0.1, 0.1, 0.1]}}, "backward": {"rev-vdW-DF2_zero_point_change_to_the_top_eV": 0.0, "rev-vdW-DF2_prefactor_over_the_top_at_300_°C_per_s": "2.9e+12", "log10_rate_constant_per_s": {"rev-vdW-DF2": [6.1, 7.2, 8.0], "r²SCAN+rVV10": [4.9, 6.2, 7.1], "optB88-vdW": [7.0, 7.9, 8.6], "RPBE": [6.5, 7.5, 8.3], "range": [2.1, 1.7, 1.5], "range_without_RPBE": [2.1, 1.7, 1.5]}}}, "in_rev-vdW-DF2": {"apart": {"SiBrI2*": "Si to 1 Nb; I to 1 Nb and 1 Si", "SiBrI*": "Si to 1 Nb and 1 Si; I to 1 Nb", "I*": "I to 1 Nb and 1 Si"}, "along_the_path": {"before": {"eV_against_the_top_on_the_structures_mesh": -0.07, "parting_Si2–I3_Å": 2.72, "bonded": "Si to 1 Nb; I to 1 Nb and 1 Si"}, "top": {"eV_against_the_top_on_the_structures_mesh": 0.0, "parting_Si2–I3_Å": 3.27, "bonded": "Si to 1 Nb; I to 1 Nb and 1 Si"}, "after": {"eV_against_the_top_on_the_structures_mesh": -0.12, "parting_Si2–I3_Å": 4.23, "bonded": "Si to 1 Nb and 1 Si; I to 1 Nb and 1 Si"}}, "at_the_top": {"bonds_to_the_slab_Å": {"Si2–Nb(s)": [2.51], "I3–Si(s)": [2.79], "I3–Nb(s)": [3.06]}, "own_bonds_Å": {"Br1–Si2": 2.27, "Si2–I4": 2.51}, "bader_charge_e": -0.52, "bader_charges_e": {"Br1": -0.62, "Si2": 0.9, "I3": -0.37, "I4": -0.42}, "work_function_eV": {"clean": 4.98, "with_it": 5.02}, "d_band_centre_of_the_bonded_atoms_when_clean_eV": 0.62, "largest_move_of_a_slab_atom_Å": 0.17, "wavenumbers_cm-1": "45i 21 22 30 50 66 77 85 115 134 340 407", "structure_Å": "Br1 0.00 0.00 3.20; Si2 -1.45 -0.97 1.75; I3 -3.67 1.43 1.79; I4 -2.50 -2.76 3.16; Nb(s) -1.44 -0.89 -0.76; Nb(s) -2.86 2.03 -1.10; Si(s) -5.30 0.91 -0.41"}}, "run_times": ["a search for a fragment's poses with the learned potential PET-MAD (91 atoms): 280 s on 16 vCPUs (AMD EPYC).", "a search for a step's saddles with the learned potential PET-MAD (91 atoms): 711 s on 16 vCPUs (AMD EPYC).", "rev-vdW-DF2 search for a saddle and its ends in our DFT code, with the learned potential PET-MAD choosing the steps, 2 runs (91 atoms): 221 to 535 s each on 16 vCPUs (AMD EPYC).", "rev-vdW-DF2 relaxation of a slab in our DFT code (87 atoms): 33 s on 16 vCPUs (AMD EPYC).", "rev-vdW-DF2 single point on a slab in our DFT code, with a search for lower electronic states, 3 runs (87 to 91 atoms): 16 to 424 s each on 16 vCPUs (AMD EPYC, Intel Xeon).", "r²SCAN+rVV10 single point on a slab in our DFT code, with a search for lower electronic states, 2 runs (87 to 91 atoms): 89 to 248 s each on 16 vCPUs (AMD EPYC, Intel Xeon).", "optB88-vdW single point on a slab in our DFT code, with a search for lower electronic states, 2 runs (87 to 91 atoms): 48 s each on 16 vCPUs (AMD EPYC).", "RPBE single point on a slab in our DFT code, with a search for lower electronic states, 2 runs (87 to 91 atoms): 24 to 89 s each on 16 vCPUs (AMD EPYC, Intel Xeon).", "searches for saddles and their ends with a learned potential, and not DFT (91 atoms): 19 s on one shared H100.", "rev-vdW-DF2 force constants of an adsorbate by finite differences in our DFT code (91 atoms): 344 s on 16 vCPUs (AMD EPYC)."]}